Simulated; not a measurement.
{"formula": "Cs4PdP2S8", "space_group": "P-1", "property": "band gap under pressure", "method": {"name": "r²SCAN+rVV10, from cells of slightly less and more volume with the shape and atoms relaxed, at 0 K", "program": "dft", "known_error": "In our tests of r²SCAN on nine mostly stiff crystals without moments, the gap's dE/d ln V was on average 1.0 eV from the measured one and its dE/dP 7 meV per GPa, though a soft crystal's error per GPa can be many times that."}, "notes": ["The remaining notes are on the crystal's structure and ground state.", "The gap in r²SCAN+rVV10 is typically 20 to 30% too narrow, by our tests."], "caution": "Some of these results are doubtful; see the notes after them.", "values": {"gap_slope_with_pressure_meV_per_GPa": 10.0, "gap_slope_with_log_volume_eV": -0.15, "least_direct_gap_slope_with_log_volume_eV": 0.26, "hydrostatic_bulk_modulus_GPa": 14.9}, "structure": {"cell": {"a": 6.961, "b": 7.201, "c": 9.466, "alpha": 88.55, "beta": 72.32, "gamma": 83.2}, "sites": [["Cs", "2i", 0.2922, 0.7555, 0.4808], ["Cs", "2i", 0.3038, 0.3001, 0.125], ["Pd", "1a", 0, 0, 0], ["P", "2i", 0.1534, 0.2592, 0.7324], ["S", "2i", 0.1409, 0.8013, 0.1521], ["S", "2i", 0.2211, 0.4966, 0.8022], ["S", "2i", 0.2069, 0.253, 0.5116], ["S", "2i", 0.3011, 0.0241, 0.8076]], "relaxed_in": "r²SCAN+rVV10", "starting_structure": "a calculated one from the Open Quantum Materials Database"}, "ground_state": {"method": "r²SCAN+rVV10", "program": "dft", "energy_above_hull_meV_per_atom": 5, "band_gap_eV": 1.98, "magnetic_order": "none"}, "notes_on_the_results": {"notes": ["With 2% less and more volume (steps of 0.02 in ln V), and the shape and atoms relaxed, the pressure changes by +0.32 and −0.28 GPa, which is a bulk modulus of 14.9 GPa. Each 1% of volume changes a by 0.32%, b by 0.37% and c by 0.25%, and the angles too.", "The r²SCAN+rVV10 gap changes by +3 meV when squeezed and by −3 meV when stretched, so dE/d ln V is −0.15 eV and dE/dP is 10.0 meV per GPa.", "The least direct gap changes by −5 meV when squeezed and by +5 meV when stretched, so its dE/d ln V is 0.26 eV and its dE/dP is −17.3 meV per GPa.", "A slope of under 1 eV in the volume is within the method's error, so even its sign is unsure.", "The remaining notes are on the crystal's structure and ground state.", "The crystal lies 5 meV per atom above another structure of this formula, one built by analogy with a form of Cs₄PdP₂Se₈, in space group P2_1/c."]}, "run_times": {"this_property": ["r²SCAN+rVV10 relaxation in a fixed cell, 11 runs (15 atoms, 100 k-points): from 22 s to 52 s (both of those: 4 steps) on 16 vCPUs (Intel Xeon), summing to 6.4 min.", "r²SCAN+rVV10 single point with band energies, 3 runs (15 atoms, 24 k-points): from 10 s (bands at 54 k-points) to 12 s (bands at 50 k-points) on 16 vCPUs (Intel Xeon), summing to 33 s.", "Together these used 1.9 vCPU-hours."]}}